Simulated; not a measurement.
{"formula": "ZrPd5P", "space_group": "P4/mmm", "property": "plasma frequency and Fermi velocity", "method": {"name": "r²SCAN", "program": "The DFT code and BoltzTraP2 26.3.1", "known_error": "In our tests on 28 metals, its plasma frequencies missed the measured ones by 13% in the median and were mostly too high, most of all in the magnets Fe and FeSn, at 1.7 and 2.6 times the measured."}, "notes": ["BoltzTraP2 interpolated the bands from 450 irreducible k-points. The sums over the Fermi surface are at 300 K, without spin–orbit coupling. The plasma frequency is Drude's, unscreened. All electrons are taken to have one mean free path λ, which isn't calculated. Correlations that make electrons heavier are left out."], "structure": {"cell": {"a": 3.982, "c": 6.918}, "sites": [["Zr", "1a", 0, 0, 0], ["Pd", "1c", 0.5, 0.5, 0], ["Pd", "4i", 0, 0.5, 0.2934], ["P", "1d", 0.5, 0.5, 0.5]], "relaxed_in": "r²SCAN", "starting_structure": "a calculated one from the Alexandria database"}, "values": {"plasma_frequency_eV": 2.79, "rms_fermi_velocity_1e5_m_per_s": 3.63, "resistivity_times_mean_free_path_1e-16_ohm_m2": 25.4, "lowest_plasma_frequency_eV": 2.73, "highest_plasma_frequency_eV": 2.82, "resistivity_times_mean_free_path_along_best_axis_1e-16_ohm_m2": 22.5, "resistivity_times_mean_free_path_along_worst_axis_1e-16_ohm_m2": 34.3}, "ground_state": {"method": "r²SCAN", "program": "dft", "energy_above_hull_meV_per_atom": 0, "magnetic_order": "none"}, "notes_on_the_results": {"notes": ["The plasma frequency is 2.82 eV in the ab plane and 2.73 along c, with a root mean square of 2.79. On their own k-mesh, these sums have 0.35 states per eV and atom at the Fermi level.", "The resistivity times λ is 22.5 × 10⁻¹⁶ Ω m² in the ab plane and 34.3 along c, with a harmonic mean of 25.4."]}, "run_times": {"this_property": ["r²SCAN single point with band energies, 2 runs (7 atoms, 384 k-points): 24 s (bands at 75 k-points) and 25 s (bands at 192 k-points) on 4 vCPUs (AMD EPYC).", "r²SCAN single point with band energies, 3 runs (7 atoms, 384 k-points): from 9 s (bands at 450 k-points) to 11 s (bands at 320 k-points) on 16 vCPUs (AMD EPYC), summing to 30 s.", "BoltzTraP2, band interpolation and Boltzmann transport, 3 runs (7 atoms): from 4 s (3 bands, 75 irreducible k-points) to 7 s (4 bands, 450 irreducible k-points) on 4 vCPUs (AMD EPYC), summing to 15 s.", "Together these used 12 vCPU-minutes."]}}